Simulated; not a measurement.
{"material": "amorphous GaNbO₄ on 4H-SiC", "family": "amorphous insulators on GaN and silicon carbide", "design": {"channel": "4H-SiC", "host": "Nb", "guest": "Ga", "share": 0.5, "nitrogen": 0}, "what": "one periodic stack of amorphous GaNbO₄ and 4H-SiC(0001), with two interfaces", "formula": "Ga17Nb17C120H24O80Si120", "method": "Quenched from the melt with the learned potential PET-MAD, and partly relaxed in r²SCAN with the channel's inner planes held. The barriers use this stack's line-up, HSE06 edges for the channel, and dielectric-dependent PBE0 edges for the vibrating glass. The channel is two mirrored halves, whose backs are capped with hydrogen and face each other across a gap.", "check_against_measurements": {"summary": "Barriers for holes were compared with 18 photoemission values from three groups, mostly of simple oxides on GaN. A change of insulator within one group's values was 0.63 eV off, against 1.03 eV for predicting no change, but among the metal oxides alone it was hardly better than predicting no change. Barriers for electrons failed the same check (1.6 eV off, no better than no change), and oxynitrides, the interface's own dipole and the other properties are unchecked.", "properties": {"barrier for holes": {"bar": "missed, with an error in a change of 0.63 eV, where 0.5 was allowed and predicting no change gives 1.03", "least_change_taken_as_resolved": "0.65 eV"}}, "failed": {"barrier for electrons": "an error in a change of 1.63 eV, against a bar of 0.50 and 1.60 for predicting no change"}}, "known_limit": "Against 12 measured cases on GaN and SiC, ten of this method's conduction edges were within about 0.8 eV, as often high as low. MgO's was about 3 eV too low, and that of an oxide of Al and Ti 1.5 eV too high. So a change in the barrier for electrons between insulators was no better than predicting none.", "caveats": ["By our own rule, a cell is partly crystallised if its cations' strongest Bragg peak is over half a perfect crystal's. Glassy ones have 0.15 to 0.4 of it, and some lie between.", "The hybrid's gaps of these glasses can miss those of real films by about 2 eV either way. Silica's is 9.9 eV against a measured 8.9 (Afanas'ev and Stesmans, 2000), and MgO's barriers on GaN are 2.3 eV for holes and 0.1 for electrons, against a measured 1.2 and 2.8 (Supardan and colleagues, 2019)."], "quench_ps": 14.7, "partly_crystallised": false, "strongest_bragg_peak_of_the_cations": 0.268, "barriers_ev": {"electrons": 0.423, "holes": 2.073}, "r2scan_gap_at_one_k_point_ev": 1.844, "largest_force_left_ev_angstrom": 0.054, "structure_from_learned_potential": {"lattice_angstrom": [[9.228, 5.328, 0.0], [-9.228, 5.328, 0.0], [0.0, 0.0, 48.301]], "sites_fractional": [["Si", 0.9957, 0.5006, 0.5657], ["Si", 0.1664, 0.8336, 0.5688], ["Si", 0.002, 0.0084, 0.5694], ["Si", 0.1661, 0.3391, 0.5678], ["Si", 0.3309, 0.6657, 0.5659], ["Si", 0.3348, 0.1682, 0.5672], ["Si", 0.4993, 0.5027, 0.5674], ["Si", 0.6634, 0.8335, 0.5663], ["Si", 0.4992, 0.0019, 0.5659], ["Si", 0.6657, 0.3354, 0.5677], ["Si", 0.8341, 0.6745, 0.5705], ["Si", 0.8304, 0.168, 0.566], ["C", 0.1646, 0.667, 0.5543], ["C", 0.3317, 0.0002, 0.5543], ["C", 0.1683, 0.1715, 0.5555], ["C", 0.3329, 0.5011, 0.5536], ["C", 0.4975, 0.8342, 0.5537], ["C", 0.5004, 0.3356, 0.5548], ["C", 0.6676, 0.6691, 0.5548], ["C", 0.8325, 0.0011, 0.5549], ["C", 0.6651, 0.1694, 0.5535], ["C", 0.8305, 0.5047, 0.5553], ["C", 0.0008, 0.8388, 0.5563], ["C", 0.9977, 0.334, 0.5537], ["Si", 0.1662, 0.6668, 0.5152], ["Si", 0.3326, 0.9998, 0.5153], ["Si", 0.1669, 0.1674, 0.5158], ["Si", 0.3331, 0.4998, 0.515], ["Si", 0.4994, 0.8332, 0.5148], ["Si", 0.5001, 0.3338, 0.5155], ["Si", 0.6673, 0.667, 0.5156], ["Si", 0.8335, 0.9999, 0.5154], ["Si", 0.6664, 0.1675, 0.5148], ["Si", 0.8323, 0.5012, 0.5157], ["Si", 0.9999, 0.8343, 0.5163], ["Si", 0.9997, 0.3333, 0.515], ["C", 0.1667, 0.5, 0.5023], ["C", 0.3333, 0.8333, 0.5023], ["C", 0.1667, 1.0, 0.5023], ["C", 0.3333, 0.3333, 0.5023], ["C", 0.5, 0.6667, 0.5023], ["C", 0.5, 0.1667, 0.5023], ["C", 0.6667, 0.5, 0.5023], ["C", 0.8333, 0.8333, 0.5023], ["C", 0.6667, 1.0, 0.5023], ["C", 0.8333, 0.3333, 0.5023], ["C", 0.0, 0.6667, 0.5023], ["C", 0.0, 0.1667, 0.5023], ["Si", 0.1667, 0.5, 0.4631], ["Si", 0.3333, 0.8333, 0.4631], ["Si", 0.1667, 1.0, 0.4631], ["Si", 0.3333, 0.3333, 0.4631], ["Si", 0.5, 0.6667, 0.4631], ["Si", 0.5, 0.1667, 0.4631], ["Si", 0.6667, 0.5, 0.4631], ["Si", 0.8333, 0.8333, 0.4631], ["Si", 0.6667, 1.0, 0.4631], ["Si", 0.8333, 0.3333, 0.4631], ["Si", 0.0, 0.6667, 0.4631], ["Si", 0.0, 0.1667, 0.4631], ["C", 0.1667, 0.6667, 0.4501], ["C", 0.3333, 0.0, 0.4501], ["C", 0.1667, 0.1667, 0.4501], ["C", 0.3333, 0.5, 0.4501], ["C", 0.5, 0.8333, 0.4501], ["C", 0.5, 0.3333, 0.4501], ["C", 0.6667, 0.6667, 0.4501], ["C", 0.8333, 0.0, 0.4501], ["C", 0.6667, 0.1667, 0.4501], ["C", 0.8333, 0.5, 0.4501], ["C", 0.0, 0.8333, 0.4501], ["C", 0.0, 0.3333, 0.4501], ["Si", 0.1667, 0.6667, 0.411], ["Si", 0.3333, 0.0, 0.411], ["Si", 0.1667, 0.1667, 0.411], ["Si", 0.3333, 0.5, 0.411], ["Si", 0.5, 0.8333, 0.411], ["Si", 0.5, 0.3333, 0.411], ["Si", 0.6667, 0.6667, 0.411], ["Si", 0.8333, 0.0, 0.411], ["Si", 0.6667, 0.1667, 0.411], ["Si", 0.8333, 0.5, 0.411], ["Si", 0.0, 0.8333, 0.411], ["Si", 0.0, 0.3333, 0.411], ["C", 1.0, 0.5, 0.3981], ["C", 0.1667, 0.8333, 0.3981], ["C", 0.0, 0.0, 0.3981], ["C", 0.1667, 0.3333, 0.3981], ["C", 0.3333, 0.6667, 0.3981], ["C", 0.3333, 0.1667, 0.3981], ["C", 0.5, 0.5, 0.3981], ["C", 0.6667, 0.8333, 0.3981], ["C", 0.5, 1.0, 0.3981], ["C", 0.6667, 0.3333, 0.3981], ["C", 0.8333, 0.6667, 0.3981], ["C", 0.8333, 0.1667, 0.3981], ["Si", 1.0, 0.5, 0.3589], ["Si", 0.1667, 0.8333, 0.3589], ["Si", 0.0, 0.0, 0.3589], ["Si", 0.1667, 0.3333, 0.3589], ["Si", 0.3333, 0.6667, 0.3589], ["Si", 0.3333, 0.1667, 0.3589], ["Si", 0.5, 0.5, 0.3589], ["Si", 0.6667, 0.8333, 0.3589], ["Si", 0.5, 1.0, 0.3589], ["Si", 0.6667, 0.3333, 0.3589], ["Si", 0.8333, 0.6667, 0.3589], ["Si", 0.8333, 0.1667, 0.3589], ["C", 0.1667, 0.6667, 0.3458], ["C", 0.3333, 0.0, 0.3458], ["C", 0.1667, 0.1667, 0.3458], ["C", 0.3333, 0.5, 0.3458], ["C", 0.5, 0.8333, 0.3458], ["C", 0.5, 0.3333, 0.3458], ["C", 0.6667, 0.6667, 0.3458], ["C", 0.8333, 0.0, 0.3458], ["C", 0.6667, 0.1667, 0.3458], ["C", 0.8333, 0.5, 0.3458], ["C", 0.0, 0.8333, 0.3458], ["C", 0.0, 0.3333, 0.3458], ["H", 0.1667, 0.6667, 0.3236], ["H", 0.3333, 0.0, 0.3236], ["H", 0.1667, 0.1667, 0.3236], ["H", 0.3333, 0.5, 0.3236], ["H", 0.5, 0.8333, 0.3236], ["H", 0.5, 0.3333, 0.3236], ["H", 0.6667, 0.6667, 0.3236], ["H", 0.8333, 0.0, 0.3236], ["H", 0.6667, 0.1667, 0.3236], ["H", 0.8333, 0.5, 0.3236], ["H", 0.0, 0.8333, 0.3236], ["H", 0.0, 0.3333, 0.3236], ["Si", 0.0017, 0.502, 0.9999], ["Si", 0.1663, 0.8333, 0.9984], ["Si", 0.9998, 0.0039, 0.0], ["Si", 0.1693, 0.3338, 0.0002], ["Si", 0.3354, 0.6711, 0.0013], ["Si", 0.3288, 0.1656, 0.0012], ["Si", 0.5018, 0.5039, 0.9997], ["Si", 0.6662, 0.8395, 0.0001], ["Si", 0.4979, 0.0039, 0.0006], ["Si", 0.6644, 0.337, 0.9992], ["Si", 0.8389, 0.6754, 0.9978], ["Si", 0.8334, 0.1694, 0.0003], ["C", 0.1661, 0.6677, 0.0129], ["C", 0.3304, 0.9996, 0.0132], ["C", 0.1647, 0.1675, 0.0142], ["C", 0.3347, 0.5029, 0.0129], ["C", 0.5007, 0.8374, 0.0138], ["C", 0.4994, 0.3348, 0.0126], ["C", 0.6699, 0.6722, 0.0119], ["C", 0.8334, 0.0036, 0.013], ["C", 0.6676, 0.1721, 0.0126], ["C", 0.8333, 0.5035, 0.0115], ["C", 0.0024, 0.8377, 0.0124], ["C", 0.001, 0.3352, 0.0127], ["Si", 0.1663, 0.6669, 0.052], ["Si", 0.3321, 0.9993, 0.0521], ["Si", 0.166, 0.1664, 0.0525], ["Si", 0.3336, 0.5004, 0.052], ["Si", 0.5002, 0.8339, 0.0524], ["Si", 0.5003, 0.3336, 0.052], ["Si", 0.6677, 0.6679, 0.0515], ["Si", 0.8334, 0.0006, 0.0522], ["Si", 0.6669, 0.168, 0.052], ["Si", 0.8332, 0.5008, 0.0515], ["Si", 0.0006, 0.8341, 0.0516], ["Si", 0.0002, 0.3336, 0.052], ["C", 0.1667, 0.5, 0.065], ["C", 0.3333, 0.8333, 0.065], ["C", 0.1667, 1.0, 0.065], ["C", 0.3333, 0.3333, 0.065], ["C", 0.5, 0.6667, 0.065], ["C", 0.5, 0.1667, 0.065], ["C", 0.6667, 0.5, 0.065], ["C", 0.8333, 0.8333, 0.065], ["C", 0.6667, 1.0, 0.065], ["C", 0.8333, 0.3333, 0.065], ["C", 0.0, 0.6667, 0.065], ["C", 0.0, 0.1667, 0.065], ["Si", 0.1667, 0.5, 0.1043], ["Si", 0.3333, 0.8333, 0.1043], ["Si", 0.1667, 1.0, 0.1043], ["Si", 0.3333, 0.3333, 0.1043], ["Si", 0.5, 0.6667, 0.1043], ["Si", 0.5, 0.1667, 0.1043], ["Si", 0.6667, 0.5, 0.1043], ["Si", 0.8333, 0.8333, 0.1043], ["Si", 0.6667, 1.0, 0.1043], ["Si", 0.8333, 0.3333, 0.1043], ["Si", 0.0, 0.6667, 0.1043], ["Si", 0.0, 0.1667, 0.1043], ["C", 0.1667, 0.6667, 0.1173], ["C", 0.3333, 0.0, 0.1173], ["C", 0.1667, 0.1667, 0.1173], ["C", 0.3333, 0.5, 0.1173], ["C", 0.5, 0.8333, 0.1173], ["C", 0.5, 0.3333, 0.1173], ["C", 0.6667, 0.6667, 0.1173], ["C", 0.8333, 0.0, 0.1173], ["C", 0.6667, 0.1667, 0.1173], ["C", 0.8333, 0.5, 0.1173], ["C", 0.0, 0.8333, 0.1173], ["C", 0.0, 0.3333, 0.1173], ["Si", 0.1667, 0.6667, 0.1564], ["Si", 0.3333, 0.0, 0.1564], ["Si", 0.1667, 0.1667, 0.1564], ["Si", 0.3333, 0.5, 0.1564], ["Si", 0.5, 0.8333, 0.1564], ["Si", 0.5, 0.3333, 0.1564], ["Si", 0.6667, 0.6667, 0.1564], ["Si", 0.8333, 0.0, 0.1564], ["Si", 0.6667, 0.1667, 0.1564], ["Si", 0.8333, 0.5, 0.1564], ["Si", 0.0, 0.8333, 0.1564], ["Si", 0.0, 0.3333, 0.1564], ["C", 1.0, 0.5, 0.1693], ["C", 0.1667, 0.8333, 0.1693], ["C", 0.0, 0.0, 0.1693], ["C", 0.1667, 0.3333, 0.1693], ["C", 0.3333, 0.6667, 0.1693], ["C", 0.3333, 0.1667, 0.1693], ["C", 0.5, 0.5, 0.1693], ["C", 0.6667, 0.8333, 0.1693], ["C", 0.5, 1.0, 0.1693], ["C", 0.6667, 0.3333, 0.1693], ["C", 0.8333, 0.6667, 0.1693], ["C", 0.8333, 0.1667, 0.1693], ["Si", 1.0, 0.5, 0.2085], ["Si", 0.1667, 0.8333, 0.2085], ["Si", 0.0, 0.0, 0.2085], ["Si", 0.1667, 0.3333, 0.2085], ["Si", 0.3333, 0.6667, 0.2085], ["Si", 0.3333, 0.1667, 0.2085], ["Si", 0.5, 0.5, 0.2085], ["Si", 0.6667, 0.8333, 0.2085], ["Si", 0.5, 1.0, 0.2085], ["Si", 0.6667, 0.3333, 0.2085], ["Si", 0.8333, 0.6667, 0.2085], ["Si", 0.8333, 0.1667, 0.2085], ["C", 0.1667, 0.6667, 0.2216], ["C", 0.3333, 0.0, 0.2216], ["C", 0.1667, 0.1667, 0.2216], ["C", 0.3333, 0.5, 0.2216], ["C", 0.5, 0.8333, 0.2216], ["C", 0.5, 0.3333, 0.2216], ["C", 0.6667, 0.6667, 0.2216], ["C", 0.8333, 0.0, 0.2216], ["C", 0.6667, 0.1667, 0.2216], ["C", 0.8333, 0.5, 0.2216], ["C", 0.0, 0.8333, 0.2216], ["C", 0.0, 0.3333, 0.2216], ["H", 0.1667, 0.6667, 0.2437], ["H", 0.3333, 0.0, 0.2437], ["H", 0.1667, 0.1667, 0.2437], ["H", 0.3333, 0.5, 0.2437], ["H", 0.5, 0.8333, 0.2437], ["H", 0.5, 0.3333, 0.2437], ["H", 0.6667, 0.6667, 0.2437], ["H", 0.8333, 0.0, 0.2437], ["H", 0.6667, 0.1667, 0.2437], ["H", 0.8333, 0.5, 0.2437], ["H", 0.0, 0.8333, 0.2437], ["H", 0.0, 0.3333, 0.2437], ["O", 0.8147, 0.0168, 0.6431], ["O", 0.3701, 0.8037, 0.9196], ["Ga", 0.5189, 0.4724, 0.8487], ["O", 0.8608, 0.6936, 0.9642], ["O", 0.4192, 0.4458, 0.7619], ["Ga", 0.8356, 0.1282, 0.8424], ["O", 0.5079, 0.5057, 0.9665], ["Ga", 0.4808, 0.6512, 0.6192], ["O", 0.3674, 0.1637, 0.7638], ["O", 0.7583, 0.2493, 0.8472], ["O", 0.169, 0.8656, 0.7488], ["O", 0.6548, 0.1604, 0.6426], ["O", 0.0973, 0.4122, 0.7005], ["O", 0.8161, 0.1649, 0.6001], ["Ga", 0.8243, 0.3237, 0.6205], ["O", 0.0014, 0.4936, 0.9653], ["O", 0.6418, 0.83, 0.6005], ["O", 0.341, 0.9779, 0.6469], ["O", 0.0331, 0.9315, 0.6508], ["O", 0.9269, 0.76, 0.8944], ["Nb", 0.1429, 0.6863, 0.7396], ["O", 0.9778, 0.1997, 0.8683], ["Nb", 0.9922, 0.8196, 0.9336], ["O", 0.4875, 0.0334, 0.8744], ["O", 0.9689, 0.1309, 0.6857], ["O", 0.4871, 0.2941, 0.6533], ["Ga", 0.5426, 0.4068, 0.9407], ["O", 0.2837, 0.5594, 0.8112], ["Ga", 0.5171, 0.8792, 0.9473], ["Ga", 0.3787, 0.3758, 0.6625], ["O", 0.1425, 0.004, 0.9239], ["Nb", 0.5512, 0.8892, 0.8853], ["O", 0.3661, 0.307, 0.9219], ["O", 0.1769, 0.32, 0.9669], ["O", 0.6664, 0.3246, 0.6023], ["Ga", 0.1299, 0.2537, 0.7064], ["O", 0.0539, 0.6801, 0.9211], ["O", 0.9864, 0.49, 0.5999], ["O", 0.7453, 0.2227, 0.7172], ["O", 0.5693, 0.7319, 0.8987], ["O", 0.3153, 0.1637, 0.9678], ["Nb", 0.5661, 0.1905, 0.8508], ["Nb", 0.1973, 0.6598, 0.9368], ["O", 0.5009, 0.1761, 0.8136], ["O", 0.4942, 0.008, 0.9674], ["O", 0.5236, 0.8205, 0.6466], ["Nb", 0.0456, 0.5208, 0.6783], ["O", 0.0527, 0.0179, 0.7839], ["Ga", 0.8319, 0.018, 0.941], ["Ga", 0.1971, 0.7905, 0.6376], ["O", 0.3423, 0.6873, 0.9674], ["O", 0.9947, 0.0106, 0.9657], ["Ga", 0.1413, 0.4911, 0.6201], ["O", 0.0077, 0.0381, 0.6029], ["Ga", 0.1778, 0.0384, 0.7559], ["Nb", 0.4659, 0.151, 0.6299], ["O", 0.1688, 0.4923, 0.9191], ["Nb", 0.9738, 0.134, 0.7744], ["O", 0.8699, 0.4827, 0.6926], ["Nb", 0.1962, 0.1908, 0.9402], ["Nb", 0.6016, 0.7442, 0.6792], ["Ga", 0.811, 0.0912, 0.7094], ["O", 0.8677, 0.1113, 0.8069], ["Nb", 0.7274, 0.6896, 0.8948], ["O", 0.4504, 0.5662, 0.6543], ["O", 0.6781, 0.3709, 0.7667], ["O", 0.4988, 0.5108, 0.6009], ["O", 0.1567, 0.8126, 0.9646], ["O", 0.8324, 0.8618, 0.9242], ["O", 0.3518, 0.1645, 0.6011], ["O", 0.0111, 0.6742, 0.6519], ["O", 0.3274, 0.3449, 0.6994], ["O", 0.8311, 0.1737, 0.9653], ["Ga", 0.2827, 0.4931, 0.7759], ["O", 0.7476, 0.7249, 0.6632], ["O", 0.6959, 0.9601, 0.8599], ["O", 0.3852, 0.7559, 0.8612], ["O", 0.8519, 0.3263, 0.912], ["O", 0.1157, 0.1461, 0.7365], ["O", 0.6696, 0.522, 0.9148], ["O", 0.0894, 0.4815, 0.8667], ["O", 0.1598, 0.3524, 0.6013], ["O", 0.6659, 0.8645, 0.9663], ["O", 0.5097, 0.0074, 0.6002], ["O", 0.6825, 0.6379, 0.8579], ["O", 0.6615, 0.9949, 0.9199], ["O", 0.949, 0.5428, 0.745], ["Ga", 0.8909, 0.7365, 0.64], ["Nb", 0.5038, 0.3077, 0.7854], ["O", 0.3269, 0.6545, 0.6003], ["O", 0.6676, 0.343, 0.9633], ["O", 0.1669, 0.6952, 0.7015], ["O", 0.2146, 0.627, 0.6484], ["O", 0.8383, 0.0677, 0.7458], ["Nb", 0.0217, 0.0884, 0.6422], ["Ga", 0.4659, 0.4561, 0.7256], ["Ga", 0.8331, 0.3386, 0.9492], ["O", 0.1964, 0.2522, 0.6495], ["O", 0.4926, 0.4288, 0.8123], ["O", 0.6685, 0.9241, 0.6944], ["O", 0.2673, 0.6331, 0.7554], ["O", 0.532, 0.6356, 0.7102], ["O", 0.1704, 0.827, 0.6018], ["Nb", 0.7627, 0.3948, 0.728], ["O", 0.9715, 0.3753, 0.6461], ["O", 0.1028, 0.3321, 0.774], ["O", 0.6108, 0.4173, 0.7166], ["Nb", 0.6491, 0.9897, 0.6272], ["Nb", 0.2715, 0.5678, 0.8492], ["Nb", 0.0135, 0.3318, 0.8964], ["O", 0.0181, 0.187, 0.9224], ["O", 0.8331, 0.6865, 0.6041], ["O", 0.3557, 0.4674, 0.8622], ["O", 0.5359, 0.3285, 0.8661]]}, "structure_after_r2scan": {"lattice_angstrom": [[9.228, 5.328, 0.0], [-9.228, 5.328, 0.0], [0.0, 0.0, 48.301]], "sites_fractional": [["Si", 0.995, 0.4971, 0.5658], ["Si", 0.1653, 0.8297, 0.5689], ["Si", 0.001, 0.004, 0.569], ["Si", 0.166, 0.3354, 0.5676], ["Si", 0.3304, 0.6628, 0.5659], ["Si", 0.3344, 0.1649, 0.5673], ["Si", 0.499, 0.5004, 0.5675], ["Si", 0.6634, 0.831, 0.5659], ["Si", 0.4988, 0.9985, 0.5659], ["Si", 0.6649, 0.3317, 0.5678], ["Si", 0.8332, 0.6701, 0.5701], ["Si", 0.8298, 0.1641, 0.5659], ["C", 0.1639, 0.664, 0.5543], ["C", 0.331, 0.997, 0.5546], ["C", 0.1679, 0.1681, 0.5555], ["C", 0.3326, 0.4985, 0.5535], ["C", 0.4971, 0.8314, 0.5537], ["C", 0.4997, 0.3331, 0.5551], ["C", 0.6672, 0.6664, 0.5547], ["C", 0.8324, 0.9983, 0.5546], ["C", 0.6646, 0.1663, 0.5535], ["C", 0.83, 0.5012, 0.5553], ["C", 0.0003, 0.8354, 0.5562], ["C", 0.9973, 0.3309, 0.5538], ["Si", 0.1661, 0.6663, 0.5152], ["Si", 0.3325, 0.9991, 0.5154], ["Si", 0.167, 0.1669, 0.5158], ["Si", 0.3331, 0.4994, 0.515], ["Si", 0.4992, 0.8327, 0.5148], ["Si", 0.5001, 0.3334, 0.5156], ["Si", 0.6672, 0.6665, 0.5155], ["Si", 0.8335, 0.9994, 0.5153], ["Si", 0.6662, 0.1669, 0.5149], ["Si", 0.8322, 0.5004, 0.5157], ["Si", 0.9999, 0.8338, 0.5163], ["Si", 0.9996, 0.3328, 0.515], ["C", 0.1667, 0.5, 0.5023], ["C", 0.3333, 0.8333, 0.5023], ["C", 0.1667, 1.0, 0.5023], ["C", 0.3333, 0.3333, 0.5023], ["C", 0.5, 0.6667, 0.5023], ["C", 0.5, 0.1667, 0.5023], ["C", 0.6667, 0.5, 0.5023], ["C", 0.8333, 0.8333, 0.5023], ["C", 0.6667, 1.0, 0.5023], ["C", 0.8333, 0.3333, 0.5023], ["C", 0.0, 0.6667, 0.5023], ["C", 0.0, 0.1667, 0.5023], ["Si", 0.1667, 0.5, 0.4631], ["Si", 0.3333, 0.8333, 0.4631], ["Si", 0.1667, 1.0, 0.4631], ["Si", 0.3333, 0.3333, 0.4631], ["Si", 0.5, 0.6667, 0.4631], ["Si", 0.5, 0.1667, 0.4631], ["Si", 0.6667, 0.5, 0.4631], ["Si", 0.8333, 0.8333, 0.4631], ["Si", 0.6667, 1.0, 0.4631], ["Si", 0.8333, 0.3333, 0.4631], ["Si", 0.0, 0.6667, 0.4631], ["Si", 0.0, 0.1667, 0.4631], ["C", 0.1667, 0.6667, 0.4501], ["C", 0.3333, 0.0, 0.4501], ["C", 0.1667, 0.1667, 0.4501], ["C", 0.3333, 0.5, 0.4501], ["C", 0.5, 0.8333, 0.4501], ["C", 0.5, 0.3333, 0.4501], ["C", 0.6667, 0.6667, 0.4501], ["C", 0.8333, 0.0, 0.4501], ["C", 0.6667, 0.1667, 0.4501], ["C", 0.8333, 0.5, 0.4501], ["C", 0.0, 0.8333, 0.4501], ["C", 0.0, 0.3333, 0.4501], ["Si", 0.1667, 0.6667, 0.411], ["Si", 0.3333, 0.0, 0.411], ["Si", 0.1667, 0.1667, 0.411], ["Si", 0.3333, 0.5, 0.411], ["Si", 0.5, 0.8333, 0.411], ["Si", 0.5, 0.3333, 0.411], ["Si", 0.6667, 0.6667, 0.411], ["Si", 0.8333, 0.0, 0.411], ["Si", 0.6667, 0.1667, 0.411], ["Si", 0.8333, 0.5, 0.411], ["Si", 0.0, 0.8333, 0.411], ["Si", 0.0, 0.3333, 0.411], ["C", 1.0, 0.5, 0.3981], ["C", 0.1667, 0.8333, 0.3981], ["C", 0.0, 0.0, 0.3981], ["C", 0.1667, 0.3333, 0.3981], ["C", 0.3333, 0.6667, 0.3981], ["C", 0.3333, 0.1667, 0.3981], ["C", 0.5, 0.5, 0.3981], ["C", 0.6667, 0.8333, 0.3981], ["C", 0.5, 1.0, 0.3981], ["C", 0.6667, 0.3333, 0.3981], ["C", 0.8333, 0.6667, 0.3981], ["C", 0.8333, 0.1667, 0.3981], ["Si", 1.0, 0.5, 0.3589], ["Si", 0.1667, 0.8333, 0.3589], ["Si", 0.0, 0.0, 0.3589], ["Si", 0.1667, 0.3333, 0.3589], ["Si", 0.3333, 0.6667, 0.3589], ["Si", 0.3333, 0.1667, 0.3589], ["Si", 0.5, 0.5, 0.3589], ["Si", 0.6667, 0.8333, 0.3589], ["Si", 0.5, 1.0, 0.3589], ["Si", 0.6667, 0.3333, 0.3589], ["Si", 0.8333, 0.6667, 0.3589], ["Si", 0.8333, 0.1667, 0.3589], ["C", 0.1667, 0.6667, 0.3458], ["C", 0.3333, 0.0, 0.3458], ["C", 0.1667, 0.1667, 0.3458], ["C", 0.3333, 0.5, 0.3458], ["C", 0.5, 0.8333, 0.3458], ["C", 0.5, 0.3333, 0.3458], ["C", 0.6667, 0.6667, 0.3458], ["C", 0.8333, 0.0, 0.3458], ["C", 0.6667, 0.1667, 0.3458], ["C", 0.8333, 0.5, 0.3458], ["C", 0.0, 0.8333, 0.3458], ["C", 0.0, 0.3333, 0.3458], ["H", 0.1667, 0.6667, 0.3236], ["H", 0.3333, 0.0, 0.3236], ["H", 0.1667, 0.1667, 0.3236], ["H", 0.3333, 0.5, 0.3236], ["H", 0.5, 0.8333, 0.3236], ["H", 0.5, 0.3333, 0.3236], ["H", 0.6667, 0.6667, 0.3236], ["H", 0.8333, 0.0, 0.3236], ["H", 0.6667, 0.1667, 0.3236], ["H", 0.8333, 0.5, 0.3236], ["H", 0.0, 0.8333, 0.3236], ["H", 0.0, 0.3333, 0.3236], ["Si", 0.0024, 0.4989, 0.9999], ["Si", 0.1667, 0.8317, 0.9987], ["Si", 0.0004, 0.0013, 0.0004], ["Si", 0.17, 0.3309, 0.0003], ["Si", 0.3351, 0.6679, 0.0015], ["Si", 0.3303, 0.1634, 0.0017], ["Si", 0.5028, 0.5014, 0.9996], ["Si", 0.6665, 0.836, 0.0003], ["Si", 0.4985, 0.0009, 0.0003], ["Si", 0.6657, 0.3342, 0.9994], ["Si", 0.8395, 0.6724, 0.9982], ["Si", 0.8339, 0.1662, 0.0003], ["C", 0.1663, 0.6656, 0.0129], ["C", 0.332, 0.9978, 0.0132], ["C", 0.1657, 0.1652, 0.0143], ["C", 0.3354, 0.5004, 0.0128], ["C", 0.5008, 0.8347, 0.0137], ["C", 0.5005, 0.3329, 0.0127], ["C", 0.6702, 0.6694, 0.0119], ["C", 0.8337, 0.0009, 0.0131], ["C", 0.6679, 0.169, 0.0125], ["C", 0.8344, 0.5012, 0.0115], ["C", 0.0028, 0.8356, 0.0127], ["C", 0.0017, 0.3325, 0.0126], ["Si", 0.1661, 0.6664, 0.052], ["Si", 0.3324, 0.9989, 0.0521], ["Si", 0.1661, 0.166, 0.0526], ["Si", 0.3337, 0.4999, 0.052], ["Si", 0.5002, 0.8335, 0.0523], ["Si", 0.5005, 0.3332, 0.052], ["Si", 0.6677, 0.6674, 0.0515], ["Si", 0.8335, 0.0002, 0.0522], ["Si", 0.6669, 0.1674, 0.0519], ["Si", 0.8334, 0.5003, 0.0515], ["Si", 0.0007, 0.8338, 0.0518], ["Si", 0.0003, 0.333, 0.052], ["C", 0.1667, 0.5, 0.065], ["C", 0.3333, 0.8333, 0.065], ["C", 0.1667, 1.0, 0.065], ["C", 0.3333, 0.3333, 0.065], ["C", 0.5, 0.6667, 0.065], ["C", 0.5, 0.1667, 0.065], ["C", 0.6667, 0.5, 0.065], ["C", 0.8333, 0.8333, 0.065], ["C", 0.6667, 1.0, 0.065], ["C", 0.8333, 0.3333, 0.065], ["C", 0.0, 0.6667, 0.065], ["C", 0.0, 0.1667, 0.065], ["Si", 0.1667, 0.5, 0.1043], ["Si", 0.3333, 0.8333, 0.1043], ["Si", 0.1667, 1.0, 0.1043], ["Si", 0.3333, 0.3333, 0.1043], ["Si", 0.5, 0.6667, 0.1043], ["Si", 0.5, 0.1667, 0.1043], ["Si", 0.6667, 0.5, 0.1043], ["Si", 0.8333, 0.8333, 0.1043], ["Si", 0.6667, 1.0, 0.1043], ["Si", 0.8333, 0.3333, 0.1043], ["Si", 0.0, 0.6667, 0.1043], ["Si", 0.0, 0.1667, 0.1043], ["C", 0.1667, 0.6667, 0.1173], ["C", 0.3333, 0.0, 0.1173], ["C", 0.1667, 0.1667, 0.1173], ["C", 0.3333, 0.5, 0.1173], ["C", 0.5, 0.8333, 0.1173], ["C", 0.5, 0.3333, 0.1173], ["C", 0.6667, 0.6667, 0.1173], ["C", 0.8333, 0.0, 0.1173], ["C", 0.6667, 0.1667, 0.1173], ["C", 0.8333, 0.5, 0.1173], ["C", 0.0, 0.8333, 0.1173], ["C", 0.0, 0.3333, 0.1173], ["Si", 0.1667, 0.6667, 0.1564], ["Si", 0.3333, 0.0, 0.1564], ["Si", 0.1667, 0.1667, 0.1564], ["Si", 0.3333, 0.5, 0.1564], ["Si", 0.5, 0.8333, 0.1564], ["Si", 0.5, 0.3333, 0.1564], ["Si", 0.6667, 0.6667, 0.1564], ["Si", 0.8333, 0.0, 0.1564], ["Si", 0.6667, 0.1667, 0.1564], ["Si", 0.8333, 0.5, 0.1564], ["Si", 0.0, 0.8333, 0.1564], ["Si", 0.0, 0.3333, 0.1564], ["C", 1.0, 0.5, 0.1693], ["C", 0.1667, 0.8333, 0.1693], ["C", 0.0, 0.0, 0.1693], ["C", 0.1667, 0.3333, 0.1693], ["C", 0.3333, 0.6667, 0.1693], ["C", 0.3333, 0.1667, 0.1693], ["C", 0.5, 0.5, 0.1693], ["C", 0.6667, 0.8333, 0.1693], ["C", 0.5, 1.0, 0.1693], ["C", 0.6667, 0.3333, 0.1693], ["C", 0.8333, 0.6667, 0.1693], ["C", 0.8333, 0.1667, 0.1693], ["Si", 1.0, 0.5, 0.2085], ["Si", 0.1667, 0.8333, 0.2085], ["Si", 0.0, 0.0, 0.2085], ["Si", 0.1667, 0.3333, 0.2085], ["Si", 0.3333, 0.6667, 0.2085], ["Si", 0.3333, 0.1667, 0.2085], ["Si", 0.5, 0.5, 0.2085], ["Si", 0.6667, 0.8333, 0.2085], ["Si", 0.5, 1.0, 0.2085], ["Si", 0.6667, 0.3333, 0.2085], ["Si", 0.8333, 0.6667, 0.2085], ["Si", 0.8333, 0.1667, 0.2085], ["C", 0.1667, 0.6667, 0.2216], ["C", 0.3333, 0.0, 0.2216], ["C", 0.1667, 0.1667, 0.2216], ["C", 0.3333, 0.5, 0.2216], ["C", 0.5, 0.8333, 0.2216], ["C", 0.5, 0.3333, 0.2216], ["C", 0.6667, 0.6667, 0.2216], ["C", 0.8333, 0.0, 0.2216], ["C", 0.6667, 0.1667, 0.2216], ["C", 0.8333, 0.5, 0.2216], ["C", 0.0, 0.8333, 0.2216], ["C", 0.0, 0.3333, 0.2216], ["H", 0.1667, 0.6667, 0.2437], ["H", 0.3333, 0.0, 0.2437], ["H", 0.1667, 0.1667, 0.2437], ["H", 0.3333, 0.5, 0.2437], ["H", 0.5, 0.8333, 0.2437], ["H", 0.5, 0.3333, 0.2437], ["H", 0.6667, 0.6667, 0.2437], ["H", 0.8333, 0.0, 0.2437], ["H", 0.6667, 0.1667, 0.2437], ["H", 0.8333, 0.5, 0.2437], ["H", 0.0, 0.8333, 0.2437], ["H", 0.0, 0.3333, 0.2437], ["O", 0.8155, 0.0129, 0.6437], ["O", 0.3775, 0.7908, 0.919], ["Ga", 0.5399, 0.4576, 0.8483], ["O", 0.8628, 0.6886, 0.9645], ["O", 0.4229, 0.4228, 0.7618], ["Ga", 0.8417, 0.1007, 0.8424], ["O", 0.5114, 0.5025, 0.9664], ["Ga", 0.4764, 0.6442, 0.6196], ["O", 0.3811, 0.1479, 0.7616], ["O", 0.761, 0.2197, 0.8443], ["O", 0.1775, 0.8461, 0.749], ["O", 0.6545, 0.152, 0.6424], ["O", 0.0982, 0.392, 0.6995], ["O", 0.815, 0.1572, 0.6], ["Ga", 0.8221, 0.3146, 0.6201], ["O", 0.0031, 0.4875, 0.9652], ["O", 0.644, 0.8284, 0.6001], ["O", 0.3417, 0.9669, 0.6465], ["O", 0.0316, 0.916, 0.6503], ["O", 0.9396, 0.752, 0.8953], ["Nb", 0.1473, 0.6664, 0.7395], ["O", 0.9798, 0.1817, 0.8689], ["Nb", 0.0011, 0.8131, 0.9348], ["O", 0.4951, 0.0105, 0.8729], ["O", 0.9685, 0.1058, 0.6864], ["O", 0.4864, 0.2835, 0.6531], ["Ga", 0.5491, 0.4045, 0.941], ["O", 0.2924, 0.5351, 0.8105], ["Ga", 0.5222, 0.8769, 0.9468], ["Ga", 0.3754, 0.3617, 0.6622], ["O", 0.1479, 0.9994, 0.9247], ["Nb", 0.5577, 0.8674, 0.8854], ["O", 0.3722, 0.3041, 0.9223], ["O", 0.1792, 0.3147, 0.967], ["O", 0.6647, 0.3175, 0.6024], ["Ga", 0.1306, 0.2333, 0.7062], ["O", 0.0606, 0.6708, 0.922], ["O", 0.9843, 0.483, 0.6], ["O", 0.7544, 0.1994, 0.7187], ["O", 0.576, 0.7131, 0.9], ["O", 0.3168, 0.158, 0.9682], ["Nb", 0.5712, 0.1665, 0.8493], ["Nb", 0.2033, 0.6458, 0.9365], ["O", 0.4993, 0.153, 0.8127], ["O", 0.4951, 0.0019, 0.967], ["O", 0.5258, 0.8074, 0.6461], ["Nb", 0.0459, 0.5026, 0.678], ["O", 0.0718, 0.0038, 0.784], ["Ga", 0.8355, 0.0062, 0.9418], ["Ga", 0.1947, 0.7795, 0.6376], ["O", 0.3405, 0.6796, 0.9675], ["O", 0.9954, 0.0061, 0.966], ["Ga", 0.1389, 0.4826, 0.6195], ["O", 0.0053, 0.0288, 0.6028], ["Ga", 0.1911, 0.0221, 0.7551], ["Nb", 0.4654, 0.1409, 0.6295], ["O", 0.1722, 0.4784, 0.9189], ["Nb", 0.9821, 0.1093, 0.7744], ["O", 0.8696, 0.4612, 0.6928], ["Nb", 0.2028, 0.187, 0.9407], ["Nb", 0.5999, 0.722, 0.679], ["Ga", 0.8115, 0.0614, 0.7104], ["O", 0.8789, 0.0821, 0.8072], ["Nb", 0.74, 0.6789, 0.8952], ["O", 0.4438, 0.552, 0.6547], ["O", 0.6912, 0.3484, 0.7677], ["O", 0.4986, 0.5084, 0.601], ["O", 0.157, 0.8141, 0.9649], ["O", 0.8399, 0.8523, 0.9243], ["O", 0.3508, 0.1578, 0.6013], ["O", 0.0089, 0.6591, 0.6521], ["O", 0.3279, 0.3254, 0.6992], ["O", 0.832, 0.1681, 0.9653], ["Ga", 0.2856, 0.47, 0.7751], ["O", 0.7465, 0.7088, 0.6623], ["O", 0.7068, 0.935, 0.8608], ["O", 0.398, 0.7319, 0.8607], ["O", 0.857, 0.3182, 0.9119], ["O", 0.1219, 0.1252, 0.736], ["O", 0.6809, 0.5108, 0.9151], ["O", 0.1044, 0.4622, 0.8664], ["O", 0.1611, 0.3463, 0.6012], ["O", 0.6673, 0.8588, 0.9663], ["O", 0.5087, 0.0008, 0.6003], ["O", 0.6969, 0.627, 0.8582], ["O", 0.6679, 0.9836, 0.9195], ["O", 0.954, 0.524, 0.7448], ["Ga", 0.8912, 0.7226, 0.6392], ["Nb", 0.5146, 0.2895, 0.7846], ["O", 0.3252, 0.6503, 0.6003], ["O", 0.6705, 0.3385, 0.9634], ["O", 0.166, 0.676, 0.7013], ["O", 0.213, 0.6152, 0.6483], ["O", 0.8421, 0.0345, 0.7465], ["Nb", 0.0197, 0.0731, 0.642], ["Ga", 0.4689, 0.4293, 0.7254], ["Ga", 0.8352, 0.3321, 0.949], ["O", 0.1932, 0.2371, 0.6496], ["O", 0.5185, 0.4169, 0.8117], ["O", 0.6628, 0.9, 0.6952], ["O", 0.2701, 0.6094, 0.7545], ["O", 0.5434, 0.61, 0.7098], ["O", 0.1656, 0.8186, 0.6021], ["Nb", 0.7683, 0.3707, 0.7283], ["O", 0.97, 0.3625, 0.6456], ["O", 0.1053, 0.3086, 0.7732], ["O", 0.6086, 0.3816, 0.718], ["Nb", 0.6492, 0.9803, 0.6272], ["Nb", 0.2842, 0.544, 0.8486], ["Nb", 0.015, 0.3155, 0.8965], ["O", 0.0216, 0.1775, 0.9228], ["O", 0.831, 0.6773, 0.6037], ["O", 0.3718, 0.446, 0.8612], ["O", 0.5566, 0.3126, 0.8653]]}, "definitions": "The barrier for holes is the channel's valence edge less the insulator's, and that for electrons is the insulator's conduction edge less the channel's. By our own rule, the glass's valence edge passes over one filled level for every 20 anions, which in oxides usually puts it 0.2 to 0.7 eV under the highest, and with nitrogen can put it further. Its conduction edge passes over up to as many empty levels that are spread over fewer than ten atoms.", "run_times": ["r²SCAN and HSE06 on the channel's crystal (8 atoms): 8 s on 16 vCPUs (Intel Xeon).", "melt, quench and vibrations of the glass with PET-MAD, 6 runs (108 atoms): 2,127 to 2,762 s each on 4 vCPUs (AMD EPYC).", "r²SCAN relaxation of the glass in the DFT code, 6 runs (108 atoms): 172 to 820 s each on 16 vCPUs (AMD EPYC, Intel Xeon).", "levels of the glass in the DFT code, once with HSE06 and twice with dielectric-dependent PBE0, 6 runs (108 atoms): 312 to 695 s each on 16 vCPUs (AMD EPYC, Intel Xeon).", "melt and quench of the insulator on the channel with PET-MAD, 10 runs (282 atoms): 918 to 2,003 s each on 16 vCPUs (AMD EPYC, Intel Xeon).", "r²SCAN relaxation of the stack in the DFT code, 10 runs (378 atoms): 233 to 570 s each on 16 vCPUs (AMD EPYC, Intel Xeon)."]}